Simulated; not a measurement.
{"formula": "Ti2(PO4)3", "space_group": "R-3c", "property": "plasma frequency and Fermi velocity", "method": {"name": "r²SCAN", "program": "The DFT code and BoltzTraP2 26.3.1", "known_error": "In our tests on 28 metals, its plasma frequencies missed the measured ones by 13% in the median and were mostly too high, most of all in the magnets Fe and FeSn, at 1.7 and 2.6 times the measured."}, "notes": ["BoltzTraP2 interpolated the bands from 2496 irreducible k-points. The sums over the Fermi surface are at 300 K, without spin–orbit coupling. The plasma frequency is Drude's, unscreened. All electrons are taken to have one mean free path λ, which isn't calculated. Correlations that make electrons heavier are left out.", "These are the figures of the magnetic order that is given, and can change much with that order.", "The remaining notes are on the crystal's structure and ground state.", "r²SCAN can give a metal moments that are too large, or that the real one lacks, and can choose the wrong order."], "caution": "The crystal's structure or ground state is in some doubt; see the notes after the results.", "structure": {"cell": {"a": 8.575, "c": 21.917}, "sites": [["Ti", "12c", 0, 0, 0.1409], ["P", "18e", 0.2816, 0, 0.25], ["O", "36f", 0.0312, 0.1964, 0.1937], ["O", "36f", 0.0314, 0.1989, 0.9076]], "relaxed_in": "r²SCAN", "starting_structure": "a calculated one from the Materials Project"}, "values": {"plasma_frequency_eV": 0.81, "rms_fermi_velocity_1e5_m_per_s": 0.89, "resistivity_times_mean_free_path_1e-16_ohm_m2": 75.1, "lowest_plasma_frequency_eV": 0.76, "highest_plasma_frequency_eV": 0.89, "resistivity_times_mean_free_path_along_best_axis_1e-16_ohm_m2": 61.9, "resistivity_times_mean_free_path_along_worst_axis_1e-16_ohm_m2": 84.1, "spin_polarisation_of_current_percent": -99}, "ground_state": {"method": "r²SCAN", "program": "dft", "energy_above_hull_meV_per_atom": 55, "magnetic_order": "ferromagnetic", "kind_of_order_is_decided_in_this_method": false}, "notes_on_the_results": {"notes": ["The plasma frequency is 0.76 eV in the ab plane and 0.89 along c, with a root mean square of 0.81.", "The resistivity times λ is 84.1 × 10⁻¹⁶ Ω m² in the ab plane and 61.9 along c, with a harmonic mean of 75.1.", "The mean plasma frequency is 0.07 eV for the majority spin and 0.80 eV for the minority spin, which add in squares. In these sums the two spins have 0.01 and 0.42 states per eV and atom, with root-mean-square velocities of 0.64 and 0.90 × 10⁵ m/s. With one relaxation time, the current's spin polarisation is 99%, in favour of the minority spin.", "The remaining notes are on the crystal's structure and ground state.", "The magnetic order is undecided, since the lowest states are too close to rank with confidence.", "The ground state's Fermi level lies about 0.2 eV below a gap of about 3.1 eV, with 2 holes between them for every 34 atoms. The crystal's carriers and moments are those of holes in its anions' p bands. A functional without exact exchange spreads such holes too far, and so can a hybrid on the same symmetric structure. A real crystal would probably trap them, on single anions or in bonds between two, and not be a magnetic metal."]}, "run_times": {"this_property": ["r²SCAN single point with band energies, 18 runs (34 atoms, 6×6×6 k-mesh, spin-polarised): from 45 s (bands at 55 k-points) to 3.6 min (bands at 416 k-points) on 16 vCPUs, summing to 31 min.", "BoltzTraP2, band interpolation and Boltzmann transport, 6 runs (34 atoms, 16 bands): from 4 s (55 irreducible k-points) to 75 s (2,496 irreducible k-points) on 4 vCPUs (AMD EPYC), summing to 1.8 min.", "Together these used 8.4 vCPU-hours."]}}